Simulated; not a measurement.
{"formula": "C14H12S6", "space_group": "C2/c", "property": "effective masses", "method": {"name": "r²SCAN+rVV10 without spin–orbit coupling or phonons, as the bare bands' conductivity masses, averaged over each edge's carriers at 300 K", "program": "The DFT code and BoltzTraP2 26.3.1", "known_error": "We have no test on crystals of molecules or on bands as narrow as its electrons', whose masses depend strongly on the functional, and whose real carriers often hop as small polarons."}, "notes": ["A carrier's mass is the harmonic mean over directions.", "The distance to the next band is the least at one k-point, among the states within 0.1 eV of the edge.", "A density-of-states mass gives the effective density of states at 300 K, and can lie under the conductivity mass where a band isn't parabolic.", "The remaining notes are on the crystal's structure and ground state.", "In a crystal of molecules, the gap in r²SCAN+rVV10 was typically 35 to 45% narrower than by G₀W₀ in our tests."], "values": {"electron_mass_mₑ": 7.0, "electron_masses_by_direction_mₑ": {"at 2° from a": 3.8, "at 2° from the normal to the ab plane": 11, "along b": 13}, "electron_density_of_states_mass_mₑ": 5.8, "effective_density_of_conduction_states_at_300_K_per_cm3": 3.5e+20, "conduction_bottom_at": "Γ", "distance_to_the_next_conduction_band_eV": 0.0, "hole_mass_mₑ": 1.6, "hole_masses_by_direction_mₑ": {"at 14° from a": 0.81, "along b": 2.3, "at 14° from the normal to the ab plane": 5.0}, "hole_density_of_states_mass_mₑ": 1.9, "effective_density_of_valence_states_at_300_K_per_cm3": 6.8e+19, "valence_top_at": "Γ", "distance_to_the_next_valence_band_eV": 0.0}, "structure": {"cell": {"a": 18.719, "b": 6.896, "c": 13.466, "beta": 119.53}, "sites": [["C", "8f", 0.028, 0.2373, 0.232], ["C", "8f", 0.0722, 0.2833, 0.9016], ["C", "8f", 0.0971, 0.2628, 0.1074], ["C", "8f", 0.1224, 0.2824, 0.0284], ["C", "8f", 0.162, 0.2673, 0.2229], ["C", "8f", 0.1804, 0.202, 0.6609], ["C", "8f", 0.238, 0.2912, 0.2341], ["H", "8f", 0.0074, 0.3022, 0.8759], ["H", "8f", 0.0784, 0.1474, 0.8645], ["H", "8f", 0.0901, 0.4018, 0.8645], ["H", "8f", 0.1348, 0.131, 0.6769], ["H", "8f", 0.1578, 0.3474, 0.628], ["H", "8f", 0.184, 0.1203, 0.5939], ["S", "8f", 0.0014, 0.2211, 0.4135], ["S", "8f", 0.1345, 0.2293, 0.3281], ["S", "8f", 0.2283, 0.3075, 0.1001]], "relaxed_in": "r²SCAN+rVV10", "starting_structure": "a measured one from the Crystallography Open Database"}, "ground_state": {"method": "r²SCAN+rVV10", "program": "dft", "energy_above_hull_meV_per_atom": 170, "magnetic_order": "none"}, "notes_on_the_results": {"notes": ["The remaining notes are on the crystal's structure and ground state.", "Its volume ends 6% smaller than in the measured structure from which it began. The calculation leaves out thermal and zero-point expansion."]}, "run_times": {"this_property": ["r²SCAN+rVV10 single point with band energies, 6 runs (64 atoms, 24 k-points): from 11 s (bands at 23 k-points) to 65 s (bands at 320 k-points) on 16 vCPUs (AMD EPYC), summing to 4.0 min.", "BoltzTraP2, band interpolation and Boltzmann transport (64 atoms, 6 bands, 469 irreducible k-points): 10 s on 4 vCPUs (AMD EPYC).", "Together these used 64 vCPU-minutes."]}}